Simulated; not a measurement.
{"formula": "Sc5Hf2Zr4", "space_group": "C2/m", "property": "electric field gradients and quadrupole couplings", "method": {"name": "r²SCAN", "program": "dft", "known_error": "In our tests on 74 crystals, 83 quadrupole couplings of various elements lay typically 10% from the measured ones, and within 25% four times in five, though small ones can be far off."}, "notes": ["The gradients are for atoms at rest. Vzz is the tensor's principal value of largest size. A coupling is the size of eQVzz/h, for the isotope's tabulated quadrupole moment Q (Stone, IAEA, INDC(NDS)-0833, 2021). A site's number counts its element's sites in the structure's order.", "Spin–orbit coupling is left out, which can move the gradients at and beside Hf. In our tests it moved some heavy elements' by next to nothing, and Bi's in Bi₂Se₃ by over half."], "caution": "Some of these results are doubtful; see the notes after them.", "values": {"sites": {"Sc1": {"Vzz_1e21_V_per_m2": 3.49, "asymmetry": 0.34, "Vzz_axis": "towards a neighbouring Sc", "isotope": "45Sc", "quadrupole_coupling_size_MHz": 18.6, "highest_NQR_line_MHz": 3.93}, "Sc2": {"Vzz_1e21_V_per_m2": 1.54, "asymmetry": 0.16, "Vzz_axis": "at 29° to its shortest bond (to Sc)", "isotope": "45Sc", "quadrupole_coupling_size_MHz": 8.2, "highest_NQR_line_MHz": 1.75}, "Sc3": {"Vzz_1e21_V_per_m2": -0.38, "asymmetry": 0.93, "Vzz_axis": "at 30° to its shortest bond (to Sc)", "isotope": "45Sc", "quadrupole_coupling_size_MHz": 2.01, "highest_NQR_line_MHz": 0.391}, "Hf": {"Vzz_1e21_V_per_m2": 13.6, "asymmetry": 0.71, "isotope": "177Hf", "quadrupole_coupling_size_MHz": 1110, "highest_NQR_line_MHz": 225}, "Zr1": {"Vzz_1e21_V_per_m2": -8.63, "asymmetry": 0.55, "isotope": "91Zr", "quadrupole_coupling_size_MHz": 36.7, "highest_NQR_line_MHz": 10.5}, "Zr2": {"Vzz_1e21_V_per_m2": 6.35, "asymmetry": 0.89, "isotope": "91Zr", "quadrupole_coupling_size_MHz": 27.0, "highest_NQR_line_MHz": 7.27}}}, "structure": {"cell": {"a": 15.349, "b": 3.192, "c": 12.564, "beta": 123.16}, "sites": [["Sc", "2a", 0, 0, 0], ["Sc", "4i", 0.0482, 0, 0.6369], ["Sc", "4i", 0.0899, 0, 0.2775], ["Hf", "4i", 0.2795, 0, 0.8131], ["Zr", "4i", 0.3215, 0, 0.4535], ["Zr", "4i", 0.3558, 0, 0.0977]], "relaxed_in": "r²SCAN", "starting_structure": "a calculated one from the Alexandria database"}, "ground_state": {"method": "r²SCAN", "program": "dft", "energy_above_hull_meV_per_atom": 76, "magnetic_order": "none"}, "notes_on_the_results": {"notes": ["At Hf, Zr1 and Zr2, a coarser mesh of k-points may change the gradient by up to a quarter, or by 0.04 × 10²¹ V/m² where it is small.", "Where the asymmetry is near 1, Vzz's sign and axis say little."]}, "run_times": {"this_property": ["r²SCAN single point with electric field gradients, 2 runs (11 atoms): 15 s (400 k-points) and 26 s (735 k-points) on 16 vCPUs (AMD EPYC)."]}}